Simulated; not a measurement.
{"formula": "SrAu2In2", "space_group": "Pnma", "property": "vacancy", "of": {"defect": "In vacancy", "site": ["In", "4c", 0.0958, 0.25, 0.4477], "ends_as": "Au on In's site beside a vacancy of Au", "charge": 0}, "method": {"name": "r²SCAN supercell, relaxed in a fixed cell", "program": "dft", "known_error": "In 25 pure metals the vacancy's energy was 0.3 eV from the measured one on average and up to 1.1 eV off; no alloy or metallic compound was checked, and of magnetic compounds only two oxides, whose O vacancies were 0.3 and 0.9 eV too high."}, "notes": ["It is in a supercell of 60 atoms that repeats every 9.8 Å.", "Its cell was run without spin, so no moment was looked for.", "In the compound the chemical potential of In is at most its element's, and wherever it is lower, the vacancy costs less by as much.", "An element's sites are numbered in the order in which the structure lists them.", "The values leave out spin–orbit coupling."], "caution": "The crystal's structure or ground state is in some doubt; see the notes after the results.", "values": {"formation_energy_with_its_atom_put_in_its_element_eV": 1.11, "the_same_with_no_atom_moved_eV": 1.5, "element_as": "tetragonal In (space group I4/mmm)", "change_of_net_moment_muB": null}, "structure": {"cell": {"a": 8.627, "b": 4.651, "c": 12.363}, "sites": [["Sr", "4c", 0.2123, 0.25, 0.1674], ["Au", "4c", 0.4063, 0.25, 0.4831], ["Au", "4c", 0.4858, 0.25, 0.8312], ["In", "4c", 0.0958, 0.25, 0.4477], ["In", "4c", 0.1496, 0.25, 0.86]], "relaxed_in": "r²SCAN", "starting_structure": "a measured one from the Crystallography Open Database"}, "ground_state": {"method": "r²SCAN", "program": "dft", "energy_above_hull_meV_per_atom": 0, "magnetic_order": "none"}, "notes_on_the_results": {"notes": ["Of the sites that DFT relaxed, the cheapest is In1.", "Relaxing moves the nearest atoms: 4 Au by between 2.29 Å inwards and 0.04 Å outwards; 2 In by 0.15 Å inwards on average. One Au atom moves into the empty site and leaves its own, so the defect is an antisite beside a vacancy of Au. The distances that shorten by 0.4 Å or more, to under 3.6 Å, are 1 Au–Sr from 4.25 to 3.42 Å, 2 Au–Au from 4.51 to 2.96 Å, 1 Au–Au from 4.29 to 3.09 Å and 2 Au–In from 4.99 to 3.25 Å.", "A learned potential (PET-OMat) gave DFT its first guesses. It also pushed the atoms around this vacancy to look for other minima, and the lowest that it reached in that way led DFT to the form that counts. Such a search can miss a still lower one. Also relaxed: In1 from its first guess, 0.21 eV higher (its largest move is In's 0.16 Å); In2, 0.45 eV higher (its largest move is Au's 0.27 Å). That comparison is only on the relaxation's coarser k-points.", "The remaining notes are on the crystal's structure and ground state.", "Learned potentials relaxed some other structures of this formula and put them higher, and DFT didn't calculate them, so one may still be lower."]}, "run_times": {"this_property": ["The learned potential PET-OMat, relaxations of a supercell with a vacancy (59 atoms, 2 defect positions): 51 s on 16 vCPUs (AMD EPYC).", "r²SCAN relaxation in a fixed cell, 4 runs (12 k-points, 4 steps): from 38 s (59 atoms) to 1.9 min (60 atoms) on 16 vCPUs, summing to 5.9 min.", "r²SCAN single point (20 atoms, 360 k-points): 7 s on one H100 GPU.", "r²SCAN single point (20 atoms, 36 k-points): 14 s on 4 vCPUs (Intel Xeon 6975P-C).", "r²SCAN single point, 4 runs: from 46 s (59 atoms, 12 k-points) to 12 min (60 atoms, 120 k-points) on 16 vCPUs (Intel Xeon), summing to 24 min.", "Together these used 8.1 vCPU-hours and 7 s of an H100.", "Its runs, timed or not, include those on the perfect crystal, but not any shared ones behind its element's energy."]}}